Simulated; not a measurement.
{"formula": "GdBi2O4F", "space_group": "P4/mmm", "property": "magnetocrystalline anisotropy and orbital moments", "method": {"name": "r²SCAN with spin–orbit coupling, in the projected form, by second variation, and then self-consistently", "program": "dft", "known_error": "On insulators of Gd and Eu in our tests, the results that passed our checks missed the measured anisotropy by up to 0.4 meV for each such atom. r²SCAN has no unique form for spins that can tilt. On 60 random magnets with small cells, in the DFT code but with older PAW data and coarser k-meshes, the spin–orbit part in its multicollinear form, which we trust less, differed from the projected form's by a median of 21%, and had the other sign for 6."}, "notes": ["In the calculated order, spins are opposed in all of the Gd–Gd pairs at 3.83 Å and in none at 5.41 Å. The real crystal's pattern can be another.", "A half-filled f shell has next to no orbital moment, so its own anisotropy is small. In our tests on gadolinium and on compounds of it and of europium, the results that passed our checks missed the measured anisotropy by up to 0.4 meV for each such atom in insulators, in r²SCAN, and by up to 1.8 in metals, in PBEsol.", "The anisotropy is for 0 K, and includes the dipolar energy. We haven't tested the orbital moments against measurements.", "The remaining notes are on the crystal's structure and ground state.", "The gap in r²SCAN is typically 20 to 30% too narrow, by our tests.", "With spin–orbit coupling a gap in r²SCAN is usually too narrow, so it needn't be nearer the real one than the gap without.", "r²SCAN can choose the wrong magnetic order, or give one to a crystal that really has none."], "structure": {"cell": {"a": 3.827, "c": 8.59}, "sites": [["Gd", "1a", 0, 0, 0], ["Bi", "2h", 0.5, 0.5, 0.2962], ["O", "4i", 0, 0.5, 0.1662], ["F", "1b", 0, 0, 0.5]], "relaxed_in": "r²SCAN", "starting_structure": "a calculated one from the Open Quantum Materials Database"}, "values": {"anisotropy_constant_MJ_per_m3": 0.045, "anisotropy_energy_meV_per_magnetic_atom": 0.035, "easy_axis": "c", "direction_is_clear_of_the_known_error": false, "orbital_moments_μB": {"spins along c": {"Gd": 0.016}, "spins along [110]": {"Gd": 0.016}}}, "ground_state": {"method": "r²SCAN", "program": "dft", "energy_above_hull_meV_per_atom": 40, "magnetic_order": "antiferromagnetic"}, "notes_on_the_results": {"notes": ["Spin–orbit coupling is added to the collinear state by second variation, and then self-consistently. In r²SCAN the spin moments within atomic spheres are Gd ±6.88 μB. Without spin–orbit coupling, and on a rough k-mesh, the gap is about 1.5 eV. With the coupling, the narrowest in the self-consistent runs is 1.38 eV.", "The easy axis comes out as c. Spins at right angles to it, along [110], cost 0.0352 meV per magnetic atom more, so K = 0.045 MJ/m³, to within about 0.003 from the k-points and their smearing. Within the plane, [110] is easier than a by 0.0060 meV per magnetic atom. K is less than semilocal functionals can miss by for half-filled f shells, so which direction is easier isn't settled.", "In meV per magnetic atom, the energy along [110] less that along c is made of −0.073 from spin–orbit coupling in second variation, +0.015 from making it self-consistent and +0.093 from the dipolar fields between the atoms (without a sample's shape). Half the change in each element's spin–orbit energy is Gd +0.000, Bi −0.028, O −0.007, F +0.000. That splits what two elements cause together equally between them, and would add up to the first part if second order were exact. Here the shares add up to −0.035, which is far from it, so they are at best a rough guide to which element causes the anisotropy.", "Orbital moments are means over a site's atoms, projected on orthogonalised (Löwdin) atomic orbitals, in second variation, and positive where parallel to the atom's spin.", "The dipolar part is summed over the spin density of the run without spin–orbit coupling. It leaves out each atom's field on itself, taking an atom to be all the points that lie nearest to it.", "In its projected form, r²SCAN sees the spin density only along the direction that is being tested, so a tilt of the spins away from that direction has no exchange field.", "The finest k-mesh has 600 points, with a smearing of 0.05 eV. The directions are compared by their free energies at that smearing. The PAW data and the cutoff, of 627 eV, are the defaults of the DFT code."]}, "run_times": {"this_property": ["r²SCAN single point (16 atoms, 75 k-points, spin-polarised): 6 s on 16 vCPUs (Intel Xeon).", "NumPy and SciPy, dipolar sum over the spin density: 3 s on 16 vCPUs (Intel Xeon).", "r²SCAN single point with force-theorem magnetic anisotropy, continued from the converged state (16 atoms, 75 k-points, 600-point k-mesh for the non-self-consistent bands, spin-polarised): 43 s on 16 vCPUs (Intel Xeon).", "r²SCAN+SOC single point, 2 runs (16 atoms, 600 k-points, non-collinear): 64 s to 1.8 min each on 16 vCPUs (Intel Xeon).", "Together these used 60 vCPU-minutes."]}}